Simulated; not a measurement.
{"material": "amorphous Hf₅₁Nb₂₈Si₁₆Al₅ oxide", "family": "amorphous high-κ oxides", "design": {"base": "Hf", "second": "Al", "second_percent": 5, "third": "Si", "third_percent": 16, "fourth": "Nb", "fourth_percent": 28, "nitrogen": 0}, "nominal_atomic_percent": {"Al": 1.61, "Hf": 16.37, "Nb": 8.99, "O": 67.9, "Si": 5.14}, "method": "One cell of this glass, which learned potentials quenched from the melt and DFT then relaxed. One cell's values scatter about the glass's. Springs kept the hot anions from pairing. So fast a quench leaves more disorder than a real glass has, and the composition may really crystallise or unmix. VASP then calculated the cells in r²SCAN+rVV10 at one k-point, without spin. A cell counts as relaxed if no force is over 0.15 eV/Å. A learned potential proposes how the ions follow a strain or a field, and directions in which it slides are pinned. That can leave one cell's modulus a fifth too high. The moduli are Voigt's averages, an upper bound. Neighbours are counted within 1.32 times the cation's usual distance to its three nearest anions, and their means are over the cations. The mean bond length averages each kind of bond's median. The formation energy is from the elements' crystals and molecules, whose runs had their own cutoff and k-meshes, with no correction. The electrons' responses are plain r²SCAN's. The spectrum is of independent electrons on a finer mesh, with the empty bands raised by HSE06's shift. Tauc's line is fitted where α is 30,000 to 200,000 per cm, and no gap is given where it ends well below the cells' lowest transitions. The index is at 633 nm, from ε∞ in a finite field, with that spectrum's dispersion.", "check_against_measurements": {"summary": "Against measurements on dense films and bulk glasses of oxides and oxynitrides, this method's mean error, and its root-mean-square error in a change, were: density 1% low and 5% (45 cases); Young's modulus 18% low and 21% (29 cases); index 1% high and 3% (34 cases); dielectric constant κ 3% low and 37% (76 cases); Tauc gap 13% low and 23% (31 cases, and 1 with no value). Over amorphous materials of all sorts, they were 1% high and 2% for 50 bond lengths, and 1% high and 13% for 53 coordination numbers. No formation energy or thermal conductivity was compared.", "properties": {"density": {"bar": "met", "least_change_taken_as_resolved": "12%"}, "Young's modulus": {"bar": "missed, with an error in a change of 21% (23% among films), against a bar of 11% and 64% for predicting no change", "least_change_taken_as_resolved": "26%"}, "refractive index": {"bar": "missed, with an error in a change of 4.1% among films, against a bar of 3.5% and 19% for predicting no change", "least_change_taken_as_resolved": "7%"}, "dielectric constant κ": {"bar": "missed, with an error in a change of 37% (45% among films), against a bar of 15% and 90% for predicting no change", "least_change_taken_as_resolved": "57%"}, "Tauc gap": {"bar": "missed, with an error in a change of 23%, against a bar of 9% and 39% for predicting no change", "least_change_taken_as_resolved": "26%"}, "mean bond length": {"bar": "missed, with an error in a change of 2.7% among films, against a bar of 2% and 22% for predicting no change", "least_change_taken_as_resolved": "4%"}, "mean coordination number": {"bar": "missed, with an error in a change of 13% (15% among films), against a bar of 10% and 69% for predicting no change", "least_change_taken_as_resolved": "17%"}}}, "atoms_in_the_cell": {"Al": 2, "Hf": 16, "Nb": 10, "O": 70, "Si": 5}, "density_g_per_cm3": 6.333, "youngs_modulus_gpa": 101.432, "mean_coordination": 5.667, "mean_bond_length_angstrom": 1.994, "formation_energy_ev_per_atom": -3.279, "static_dielectric_constant": 15.351, "refractive_index": 2.015, "tauc_gap_ev": 4.229, "bulk_modulus_gpa": 81.296, "shear_modulus_gpa": 39.252, "electronic_dielectric_constant": 3.917, "hse06_gap_between_levels_at_gamma_ev": 3.99, "failures": [], "structure_from_the_learned_potential": {"cubic_cell_side_angstrom": 11.036, "positions_angstrom": {"Al": [[8.197, 6.474, 6.385], [1.292, 2.609, 0.889]], "Hf": [[7.101, 4.017, 5.002], [5.644, 5.005, 2.153], [6.907, 8.017, 1.841], [7.205, 9.957, 7.485], [1.603, 9.319, 9.423], [9.901, 2.936, 6.478], [3.155, 8.264, 1.039], [3.347, 4.173, 4.407], [11.001, 5.773, 4.775], [4.577, 8.014, 4.335], [8.634, 8.758, 4.559], [1.372, 9.168, 4.38], [10.907, 8.039, 1.644], [3.606, 10.283, 6.482], [4.94, 2.202, 6.884], [1.739, 1.931, 5.626]], "Nb": [[7.959, 6.915, 9.27], [8.977, 5.029, 1.763], [1.837, 1.84, 8.907], [7.76, 1.0, 4.436], [4.575, 7.977, 9.28], [10.188, 0.134, 1.861], [10.008, 3.895, 9.86], [8.01, 10.292, 10.965], [4.751, 2.751, 10.39], [5.232, 6.116, 6.668]], "O": [[7.345, 10.831, 9.375], [4.463, 6.3, 8.452], [8.867, 8.247, 2.535], [9.356, 6.904, 7.941], [0.848, 10.183, 7.612], [5.261, 3.886, 3.865], [2.838, 7.729, 10.068], [6.66, 8.512, 3.794], [8.695, 0.816, 0.751], [0.355, 9.935, 2.704], [9.918, 9.736, 0.549], [3.165, 3.341, 6.25], [7.286, 6.084, 1.352], [0.531, 6.385, 6.624], [11.026, 5.213, 8.969], [5.208, 1.193, 0.335], [5.186, 7.995, 6.365], [4.02, 6.073, 5.145], [2.003, 10.973, 5.205], [0.28, 1.547, 1.795], [6.692, 9.905, 1.148], [8.718, 4.632, 6.238], [3.813, 0.496, 2.613], [10.611, 1.004, 6.005], [3.555, 10.171, 0.412], [2.9, 1.887, 0.604], [9.205, 10.441, 7.616], [5.632, 2.452, 8.834], [3.498, 9.395, 8.384], [5.565, 4.157, 6.559], [7.697, 10.569, 5.507], [6.974, 6.148, 7.811], [0.713, 2.48, 7.611], [7.452, 4.27, 2.958], [9.288, 6.896, 5.02], [1.733, 5.368, 3.755], [0.413, 7.84, 8.959], [3.554, 4.803, 2.214], [10.044, 6.362, 0.969], [1.777, 6.764, 1.485], [2.826, 8.57, 5.621], [1.267, 8.952, 0.431], [5.117, 6.978, 2.547], [3.016, 8.67, 3.057], [5.083, 7.851, 0.091], [6.743, 6.022, 5.303], [3.025, 1.095, 7.49], [5.468, 0.001, 7.142], [0.3, 3.761, 5.492], [9.333, 3.577, 0.621], [4.736, 10.063, 4.645], [6.707, 2.087, 5.815], [8.995, 11.006, 3.361], [1.509, 0.313, 9.846], [9.268, 2.964, 8.514], [0.349, 7.538, 3.63], [8.089, 8.181, 10.696], [8.797, 2.568, 4.681], [10.509, 9.493, 5.417], [2.179, 2.653, 3.886], [6.41, 8.442, 8.778], [3.139, 3.154, 9.418], [4.176, 1.343, 5.145], [8.458, 5.33, 9.981], [9.991, 4.871, 3.255], [7.834, 8.303, 6.417], [5.472, 4.143, 0.314], [0.516, 2.748, 10.286], [6.205, 0.96, 3.395], [1.15, 4.239, 1.337]], "Si": [[2.005, 5.308, 2.126], [10.999, 6.604, 8.091], [4.729, 0.468, 3.913], [3.834, 0.579, 1.012], [10.559, 10.524, 6.738]]}}, "structure_relaxed_by_dft": {"cubic_cell_side_angstrom": 11.017, "positions_angstrom": {"Al": [[8.193, 6.474, 6.365], [1.292, 2.592, 0.88]], "Hf": [[7.083, 4.015, 4.982], [5.622, 5.007, 2.136], [6.896, 8.014, 1.824], [7.179, 9.935, 7.468], [1.616, 9.307, 9.443], [9.869, 2.93, 6.477], [3.198, 8.221, 1.062], [3.357, 4.176, 4.422], [10.968, 5.75, 4.767], [4.567, 8.012, 4.325], [8.612, 8.765, 4.544], [1.362, 9.157, 4.377], [10.9, 8.019, 1.648], [3.578, 10.26, 6.485], [4.926, 2.195, 6.886], [1.717, 1.943, 5.598]], "Nb": [[7.947, 6.908, 9.251], [8.957, 5.011, 1.758], [1.816, 1.824, 8.874], [7.757, 1.004, 4.428], [4.569, 7.961, 9.256], [10.167, 0.126, 1.857], [9.978, 3.869, 9.839], [8.002, 10.284, 10.929], [4.735, 2.742, 10.373], [5.233, 6.112, 6.662]], "O": [[7.309, 10.826, 9.353], [4.464, 6.272, 8.444], [8.852, 8.243, 2.521], [9.345, 6.911, 7.921], [0.861, 10.199, 7.615], [5.26, 3.891, 3.844], [2.855, 7.703, 10.069], [6.637, 8.495, 3.781], [8.684, 0.822, 0.765], [0.357, 9.903, 2.702], [9.921, 9.725, 0.534], [3.124, 3.343, 6.251], [7.268, 6.08, 1.345], [0.545, 6.377, 6.604], [10.992, 5.187, 8.93], [5.212, 1.178, 0.328], [5.16, 8.001, 6.381], [4.023, 6.081, 5.12], [1.993, 10.956, 5.188], [0.291, 1.53, 1.798], [6.687, 9.904, 1.139], [8.723, 4.646, 6.214], [3.804, 0.494, 2.606], [10.55, 0.992, 5.994], [3.559, 10.131, 0.411], [2.909, 1.884, 0.598], [9.187, 10.387, 7.629], [5.637, 2.452, 8.823], [3.486, 9.389, 8.392], [5.527, 4.15, 6.516], [7.666, 10.557, 5.509], [6.97, 6.132, 7.786], [0.672, 2.474, 7.597], [7.437, 4.276, 2.944], [9.271, 6.897, 4.991], [1.727, 5.346, 3.758], [0.436, 7.823, 8.944], [3.552, 4.792, 2.213], [10.027, 6.342, 0.969], [1.789, 6.748, 1.491], [2.811, 8.549, 5.622], [1.289, 8.927, 0.451], [5.07, 6.993, 2.51], [3.016, 8.667, 3.062], [5.112, 7.826, 0.082], [6.732, 6.023, 5.292], [3.012, 1.09, 7.459], [5.438, 0.001, 7.133], [0.296, 3.74, 5.477], [9.308, 3.555, 0.613], [4.714, 10.059, 4.653], [6.705, 2.084, 5.818], [8.986, 10.953, 3.379], [1.519, 0.314, 9.864], [9.22, 2.933, 8.504], [0.352, 7.512, 3.627], [8.102, 8.182, 10.668], [8.775, 2.584, 4.664], [10.493, 9.466, 5.428], [2.184, 2.66, 3.867], [6.412, 8.418, 8.765], [3.127, 3.125, 9.376], [4.172, 1.382, 5.125], [8.461, 5.33, 9.967], [9.97, 4.841, 3.25], [7.813, 8.287, 6.399], [5.461, 4.137, 0.312], [0.517, 2.737, 10.261], [6.197, 0.968, 3.392], [1.147, 4.225, 1.328]], "Si": [[2.002, 5.287, 2.13], [10.987, 6.59, 8.075], [4.718, 0.48, 3.91], [3.837, 0.567, 1.004], [10.537, 10.501, 6.744]]}}, "run_times": ["melt and quench on the learned potential PET-MAD-S 1.6 (with VASP's single points, to correct its pressure), 6 runs (96 to 103 atoms): 3,744 to 7,792 s each on 4 vCPUs (AMD EPYC, Intel Xeon).", "r²SCAN+rVV10 relaxation in VASP, 6 runs (96 to 103 atoms): 332 to 2,267 s each on 16 vCPUs (AMD EPYC, Intel Xeon).", "r²SCAN response to a field in VASP, 4 runs (96 to 103 atoms): 1,593 to 3,016 s each on 16 vCPUs (AMD EPYC, Intel Xeon).", "r²SCAN response to a field in VASP (again, by damped steps, as the Born charges had missed their sum rule) (97 atoms): 5,295 s on 16 vCPUs (AMD EPYC).", "r²SCAN+rVV10 force constants in VASP, 4 runs (96 to 103 atoms): 659 to 1,319 s each on 16 vCPUs (AMD EPYC).", "r²SCAN+rVV10 elastic constants in VASP, 6 runs (96 to 103 atoms): 1,036 to 1,570 s each on 16 vCPUs (AMD EPYC).", "HSE06 levels in VASP, 4 runs (96 to 103 atoms): 246 to 378 s each on 16 vCPUs (AMD EPYC, Intel Xeon).", "r²SCAN optical spectrum in VASP, 4 runs (96 to 103 atoms): 970 to 1,243 s each on 16 vCPUs (AMD EPYC)."]}